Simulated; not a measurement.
{"formula": "Ag3In4", "space_group": "P6/mmm", "property": "plasma frequency and Fermi velocity", "method": {"name": "r²SCAN", "program": "The DFT code and BoltzTraP2 26.3.1", "known_error": "In our tests on 28 metals, its plasma frequencies missed the measured ones by 13% in the median and were mostly too high, most of all in the magnets Fe and FeSn, at 1.7 and 2.6 times the measured."}, "notes": ["BoltzTraP2 interpolated the bands from 4800 irreducible k-points. The sums over the Fermi surface are at 300 K, without spin–orbit coupling. The plasma frequency is Drude's, unscreened. All electrons are taken to have one mean free path λ, which isn't calculated. Correlations that make electrons heavier are left out."], "caution": "The crystal's structure or ground state is in some doubt; see the notes after the results.", "values": {"plasma_frequency_eV": 7.28, "rms_fermi_velocity_1e5_m_per_s": 10.9, "resistivity_times_mean_free_path_1e-16_ohm_m2": 10.7, "lowest_plasma_frequency_eV": 6.75, "highest_plasma_frequency_eV": 8.24, "resistivity_times_mean_free_path_along_best_axis_1e-16_ohm_m2": 8.63, "resistivity_times_mean_free_path_along_worst_axis_1e-16_ohm_m2": 12.2}, "structure": {"cell": {"a": 5.643, "c": 5.517}, "sites": [["Ag", "3f", 0.5, 0, 0], ["In", "2d", "1/3", "2/3", 0.5], ["In", "2e", 0, 0, 0.251]], "relaxed_in": "r²SCAN", "starting_structure": "a calculated one from the Alexandria database"}, "ground_state": {"method": "r²SCAN", "program": "dft", "energy_above_hull_meV_per_atom": 96, "magnetic_order": "none"}, "notes_on_the_results": {"notes": ["The plasma frequency is 6.75 eV in the ab plane and 8.24 along c, with a root mean square of 7.28. On their own k-mesh, these sums have 0.37 states per eV and atom at the Fermi level.", "The resistivity times λ is 12.2 × 10⁻¹⁶ Ω m² in the ab plane and 8.63 along c, with a harmonic mean of 10.7.", "The remaining notes are on the crystal's structure and ground state.", "Another structure of this formula, one from Alexandria in space group P-3, lies 33 meV per atom below the crystal."]}, "run_times": {"this_property": ["r²SCAN single point with band energies, 2 runs (7 atoms, 7×7×7 k-mesh): 16 s (bands at 50 k-points) and 21 s (bands at 133 k-points) on 4 vCPUs (Intel Xeon).", "r²SCAN single point with band energies, 13 runs (7 atoms, 7×7×7 k-mesh): from 6 s (bands at 320 k-points) to 29 s (bands at 1,200 k-points) on 16 vCPUs, summing to 3.0 min.", "BoltzTraP2, band interpolation and Boltzmann transport, 5 runs (7 atoms): from 12 s (7 bands, 270 irreducible k-points) to 40 s (7 bands, 1,734 irreducible k-points) on 4 vCPUs (AMD EPYC), summing to 1.9 min.", "BoltzTraP2, band interpolation and Boltzmann transport (7 atoms, 7 bands, 4,800 irreducible k-points): 3.5 min on 32 vCPUs (AMD EPYC).", "Together these used 2.8 vCPU-hours."]}}